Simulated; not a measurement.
{"formula": "MgFe2F6", "space_group": "Pnnm", "property": "orbital make-up of the electronic states", "method": {"name": "r²SCAN+U (U = 2.5 eV on Fe), with Löwdin's projections of the states", "program": "our DFT code", "known_error": "In our tests on eleven compounds of Cr to Ni, VASP's U, which acts on other orbitals than our DFT code's, gave the d states 1 to 9 points more of the valence edge, in one made the lowest empty state another band's, and moved the d states' centre up by up to 0.4 eV and the anion's p down by up to 0.6 in the five where those were compared, while another choice of orbitals often changes a share by 10 to 60% of itself."}, "notes": ["Our DFT code projects the states on free atoms' orbitals, made orthogonal by Löwdin's method, and our own script averages over energy, so counts and shares are approximate.", "A shell's centre is the mean energy of the middle 80% of its filled states, over all its element's atoms, and its marks are the means around their 10% and 90% points. Its count includes its share of the bonds, so a formally empty shell has one too.", "What a shell has below the lowest energy that is counted, as in the 2s bands of N, O and F, is left out, so its count can be short.", "Energies are from the valence-band top, and states are counted down to −12 eV. A shell may have gaps between its marks, so its centre is a mean and needn't be a level. Weight in a distant band can pull a mark far out, and the centre too.", "The U lowers the filled states of the shell that it acts on and raises the empty ones, so these figures depend on its size.", "The shares of the highest filled and the lowest empty state are means over any states that are degenerate with them. Those within 0.3 eV can differ, since a flatter band nearby can outweigh that state.", "The rest of the states lies in shells that aren't named, such as most elements' outer s, or in no orbital, as between the atoms. At the lowest empty state it is so large that the named shells are a poor description. Most metals' empty p shells aren't projected on, so their neighbours' counts and shares take in part of that weight.", "The remaining notes are on the crystal's structure and ground state.", "In our tests on five chlorides and bromides, the gap in r²SCAN with a U was up to 1.5 eV too narrow. We have tested no fluoride, whose gap may be several eV too narrow.", "r²SCAN+U can choose the wrong magnetic order, or give one to a crystal that really has none."], "caution": "The crystal's structure or ground state is in some doubt; see the notes after the results.", "structure": {"cell": {"a": 4.854, "b": 5.401, "c": 8.574}, "sites": [["Mg", "2a", 0, 0, 0], ["Fe", "4f", 0, 0.5, 0.1882], ["F", "4g", 0.1958, 0.32, 0], ["F", "8h", 0.2223, 0.8417, 0.168]], "relaxed_in": "r²SCAN+U (U = 2.5 eV on Fe)", "starting_structure": "a calculated one from the Alexandria database"}, "values": {"filled_shells": {"Fe 3d": {"electrons_per_atom": 6.1, "centre_eV": -3.31, "lower_mark_eV": -6.6, "upper_mark_eV": -0.3}, "F 2p": {"electrons_per_atom": 5.8, "centre_eV": -5.32, "lower_mark_eV": -6.9, "upper_mark_eV": -3.6}}, "shares_within_0.3_eV_of_the_valence_band_top_percent": {"Fe 3d": 93, "F 2p": 6}, "shares_within_0.3_eV_of_the_conduction_band_bottom_percent": {"Fe 3d": 89, "F 2p": 3, "the rest": 7}, "shares_of_the_highest_filled_state_percent": {"Fe 3d": 91, "F 2p": 8}, "shares_of_the_lowest_empty_state_percent": {"Fe 3d": 37, "F 2p": 2, "the rest": 61}}, "ground_state": {"method": "r²SCAN+U", "program": "our DFT code", "energy_above_hull_meV_per_atom": 55, "magnetic_order": "antiferromagnetic"}, "notes_on_the_results": {"notes": ["The remaining notes are on the crystal's structure and ground state.", "The electrons with a U may settle in several states, and this is the lowest that a search found in this cell."]}, "run_times": {"this_property": ["Our DFT code, r²SCAN+U single point with density of states (18 atoms, 75 k-points, 840-point k-mesh for the density of states, spin-polarised): 54 s on 16 vCPUs (AMD EPYC)."]}}